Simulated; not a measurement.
{"formula": "CuInSnSe4", "space_group": "I-4", "property": "infrared spectrum", "method": {"name": "r²SCAN+rVV10, from the harmonic vibrations at Γ and the Born charges, with the response to a field in r²SCAN", "program": "dft", "known_error": "In our tests of r²SCAN on 200 measured infrared and Raman lines of 41 crystals, half of the frequencies were within 1.6% and nine in ten within 7%, soft ones worst, but no intensity was compared with a measurement."}, "notes": ["By symmetry, the optical modes are 3A, seen in Raman spectra alone; and 5B + 5E, seen in both Raman and infrared spectra.", "Only a few kinds of bond are examined in naming a mode's motion, so it may also stretch others.", "The lines are at their harmonic, transverse frequencies. Stability away from Γ wasn't calculated. Intensities are areas, averaged over directions and for a mole of the formula as it's written. A relative one has the largest as 100, and is null where symmetry forbids the line. Brackets give the direction of the field that is absorbed. Only the main shares of the kinetic energy are given.", "The values leave out spin–orbit coupling.", "The remaining notes are on the crystal's structure and ground state.", "r²SCAN+rVV10 puts Cu's and Ag's filled d levels too high, so such a compound's gap is typically 0.6 to 1.1 eV too narrow, and can close."], "structure": {"cell": {"a": 5.715, "c": 11.284}, "sites": [["Cu", "2a", 0, 0, 0], ["In", "2b", 0, 0, 0.5], ["Sn", "2c", 0, 0.5, 0.25], ["Se", "8g", 0.2154, 0.2548, 0.8693]], "relaxed_in": "r²SCAN+rVV10", "starting_structure": "a calculated one from the Materials Project"}, "values": {"infrared_active_lines": 10, "strongest_line_cm-1": 203, "its_intensity_km_per_mol": 366, "total_intensity_km_per_mol": 984, "highest_polar_longitudinal_frequency_cm-1": 238, "lines": [{"frequency_cm-1": 63, "symmetry": "E (⊥ c)", "relative_intensity": 2, "raman_active": true, "kinetic_energy": "Se 53%, Cu 26%"}, {"frequency_cm-1": 75, "symmetry": "B (∥ c)", "relative_intensity": 4, "raman_active": true, "kinetic_energy": "Se 34%, Cu 32%, In 31%"}, {"frequency_cm-1": 77, "symmetry": "E (⊥ c)", "relative_intensity": 0, "raman_active": true, "kinetic_energy": "Se 36%, In 27%, Sn 23%"}, {"frequency_cm-1": 109, "symmetry": "B (∥ c)", "relative_intensity": 4, "raman_active": true, "kinetic_energy": "Se 52%, Sn 39%"}, {"frequency_cm-1": 132, "symmetry": "A", "relative_intensity": null, "raman_active": true, "kinetic_energy": "Se 100%"}, {"frequency_cm-1": 162, "symmetry": "E (⊥ c)", "relative_intensity": 18, "raman_active": true, "kinetic_energy": "Cu 49%, Se 46%", "motion": "stretches Cu–Se"}, {"frequency_cm-1": 173, "symmetry": "B (∥ c)", "relative_intensity": 22, "raman_active": true, "kinetic_energy": "Cu 54%, Se 30%", "motion": "stretches Cu–Se"}, {"frequency_cm-1": 175, "symmetry": "A", "relative_intensity": null, "raman_active": true, "kinetic_energy": "Se 100%"}, {"frequency_cm-1": 191, "symmetry": "A", "relative_intensity": null, "raman_active": true, "kinetic_energy": "Se 100%"}, {"frequency_cm-1": 203, "symmetry": "E (⊥ c)", "relative_intensity": 100, "raman_active": true, "kinetic_energy": "Se 59%, In 40%"}, {"frequency_cm-1": 211, "symmetry": "B (∥ c)", "relative_intensity": 71, "raman_active": true, "kinetic_energy": "Se 67%, Sn 29%", "motion": "stretches Sn–Se"}, {"frequency_cm-1": 219, "symmetry": "B (∥ c)", "relative_intensity": 0, "raman_active": true, "kinetic_energy": "Se 65%, In 23%"}, {"frequency_cm-1": 229, "symmetry": "E (⊥ c)", "relative_intensity": 46, "raman_active": true, "kinetic_energy": "Se 54%, Sn 45%", "motion": "stretches Sn–Se"}]}, "ground_state": {"method": "r²SCAN+rVV10", "program": "dft", "energy_above_hull_meV_per_atom": 14, "magnetic_order": "none"}, "notes_on_the_results": {"notes": ["The Born charges, as means over directions and each element's atoms, are 0.82 for Cu, 2.88 for In, 3.01 for Sn and −1.68 for Se. A line's dipole needn't follow from the mean Born charges, since their principal values run from −2.68 to −1.05 for Se."]}, "run_times": {"this_property": ["r²SCAN+rVV10 finite-difference Γ-point phonons with their ground state (7 atoms, 200 k-points): 7.9 min on 4 vCPUs (Intel Xeon Platinum 8488C).", "r²SCAN DFPT permittivity and Born charges with their ground state (7 atoms, 200 k-points, further k-points of its own for the field's response): 84 s on 4 vCPUs (AMD EPYC 9R45).", "Together these used 37 vCPU-minutes."]}}